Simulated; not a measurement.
{"material": "amorphous SiO₂/largely crystalline HfO₂ with an oxide layer of 50% Dy and 50% V", "family": "dipole layers between amorphous silica and largely crystalline hafnia", "design": {"dopant": "Dy", "codopant": "V", "share": 50}, "added_cations_1e14_per_cm2": {"Dy": 3.63, "V": 3.63}, "method": "Learned potentials made this structure. NEP89 quenched the two films, and PET-MAD relaxed them, and then, with every mass set to 25 u, melted the middle of the stack at 5000 K, held it at 3200 K for 4.5 ps, cooled it to 1400 K in 9 ps and then to 100 K, and relaxed it. r²SCAN in our DFT code at 500 eV (PAW, Γ point, dipole correction) then relaxed it for up to 12 steps, towards 0.12 eV/Å. Atoms tagged 0 stayed where the potentials put them, and those tagged 2 moved as one body. The undoped stacks' and crystalline oxides' values were calculated beforehand in our DFT code, with the same PAW files. A threshold shift is the vacuum step of a blank, which is the same stack with a layer of HfO₂, less this stack's. The learned potential is poor for open 4f shells, so it melted Y in place of Dy, and only the DFT relaxation tells the two apart. There Dy is trivalent, with its 4f electrons held in the core, so their levels are left out of the gap.", "check_against_measurements": "This method missed its check: for six elements, differences between mean shifts were 0.32 V off, where 0.25 was allowed and predicting no change gives 0.44. That supports a large change's direction, and not its size. The other quantities are unchecked. Measured with Dy alone, in other stacks: about −0.25 V from a 1 nm cap, of which an unknown share reached the interface (Van Elshocht et al., Journal of Vacuum Science and Technology B 27, 209, 2009). No measured shift was compared for V.", "limits": "There is no silicon channel, gate metal or fixed charge, and the layer was put at the interface by hand. The potentials have no explicit long-range electrostatics. PET-MAD's energies favour large dipoles more than r²SCAN's do, so it probably exaggerates differences between layers. The slab's free faces can set its gap. The melt's height is fixed by an assumed volume for each oxide, which the added thickness mostly repeats.", "note": "This is one small glass. Its step scatters from glass to glass by 0.6 to 1.2 V, depending on the layer, so only the mean of many is a prediction. A state's shares are as our DFT code divides it among the atoms, and another division would give other shares.", "caution": "Some of these results are doubtful; see the notes after them.", "zero_of_the_shifts": "The blank only adds HfO₂ to HfO₂, which should shift nothing, yet its vacuum step lies 0.26 ± 0.05 V from that of the stack with no layer, for an unknown cause. So the zero of these shifts is unsure by about that much, and those from the blank were mostly more negative than the measured ones.", "threshold_shift_of_all_cells_V": {"mean": -0.297, "standard_error": 0.083, "cells": 126, "mean_from_the_stack_with_no_layer": -0.037}, "r2SCAN": {"vacuum_step_hafnia_less_silica_eV": -0.702, "slab_gap_eV": 2.626, "highest_filled_state_shares": {"O": 0.95, "Si": 0.0, "Hf": 0.05, "V": 0.0, "Dy": 0.0}, "lowest_empty_state_shares": {"O": 0.29, "Si": 0.0, "Hf": 0.02, "V": 0.69, "Dy": 0.0}, "threshold_shift_V": -0.958, "largest_force_left_eV_per_angstrom": 0.088, "dopants": {"Dy": {"effective_coordination_number": 5.34, "oxygen_bond_angstrom": 2.254, "share_of_its_oxygens_on_Si": 0.12, "share_of_its_oxygens_on_Hf": 0.41}, "V": {"effective_coordination_number": 4.01, "oxygen_bond_angstrom": 1.722, "share_of_its_oxygens_on_Si": 0.06, "share_of_its_oxygens_on_Hf": 0.44}}, "Si_O_Si_bridges": 47, "oxygens_on_one_Si": 2, "O_O_bonds": 0}, "structure_from_the_learned_potentials": {"cell_angstrom": [10.5, 10.5, 30.0], "elements": "O O O O O O Si O O O O Si O Si O O O O O O Si Si O O O Si O O Si Si O O Si O O O Si Si O O O Si O Si O Si O O O O O Si Si Si O O Si Si O Si O Si O Si O O O Si O O O Si O Hf Hf O O Hf O Hf Hf O O Hf O O Hf O O O O O Hf Hf Hf O O O O O O Hf O Hf O O O Hf O Hf O Hf Hf Hf O O Hf O O O O O O Hf O O O O O O O O Hf O O O Hf Hf O O Hf Hf O O V O O V O O O V O V O O Dy O O O Dy O Dy O O O Dy O", "tags": "011100101001001010101011100101000010110010110100011001110010010011011101122211221122222221111111222122221222111221111121211112221121122121222111111111111111111111111111", "positions_angstrom": [[5.513, 0.102, 5.72], [9.589, 0.566, 9.919], [0.065, 6.434, 12.342], [6.298, 7.048, 10.441], [1.048, 9.253, 6.484], [4.401, 6.578, 8.608], [4.36, 3.667, 9.847], [0.268, 1.223, 5.679], [5.45, 0.901, 12.658], [9.171, 1.807, 7.665], [7.974, 6.078, 5.551], [5.598, 2.54, 12.447], [6.774, 4.021, 6.529], [9.333, 6.546, 8.292], [8.025, 0.198, 12.107], [2.059, 8.61, 8.797], [9.634, 8.767, 11.274], [5.366, 3.629, 8.611], [9.384, 6.561, 9.919], [2.837, 3.448, 9.17], [5.149, 7.671, 9.511], [8.251, 4.642, 6.329], [4.237, 5.009, 10.788], [8.038, 6.908, 12.284], [6.966, 2.918, 13.135], [6.03, 10.327, 8.734], [4.247, 4.987, 6.566], [6.281, 0.052, 10.291], [10.263, 1.562, 8.817], [2.492, 8.467, 10.32], [8.074, 7.434, 7.738], [4.642, 2.486, 6.312], [9.298, 1.867, 6.045], [9.106, 3.44, 5.607], [0.07, 0.531, 12.317], [2.879, 0.58, 6.219], [6.452, 10.359, 11.904], [1.519, 5.924, 11.835], [4.71, 0.629, 8.193], [7.489, 8.835, 5.624], [4.535, 3.767, 13.14], [4.408, 0.924, 6.603], [1.907, 7.042, 10.756], [1.651, 0.56, 11.979], [7.22, 0.104, 7.68], [4.262, 5.24, 12.388], [5.75, 8.758, 8.497], [9.016, 5.047, 7.719], [2.831, 7.26, 6.663], [2.025, 1.904, 11.157], [1.996, 9.733, 11.151], [1.318, 0.357, 6.599], [1.547, 7.996, 7.39], [1.62, 3.192, 10.248], [2.796, 5.787, 12.876], [1.365, 4.458, 11.199], [7.268, 7.373, 6.304], [4.265, 6.544, 6.986], [6.179, 8.837, 12.399], [5.257, 3.793, 6.998], [1.049, 0.831, 8.136], [6.487, 7.282, 12.039], [5.643, 7.14, 6.344], [7.098, 10.354, 6.068], [5.066, 2.648, 10.9], [4.092, 8.401, 10.497], [0.276, 7.023, 7.672], [9.423, 10.377, 11.38], [5.435, 6.284, 12.807], [0.233, 2.942, 9.485], [8.124, 0.929, 5.407], [9.402, 7.166, 11.438], [0.415, 4.625, 18.924], [0.415, 1.901, 24.162], [0.416, 7.156, 24.161], [5.668, 3.054, 24.584], [7.338, 10.002, 19.247], [10.354, 0.749, 17.138], [9.169, 8.306, 24.585], [9.166, 9.741, 23.057], [0.588, 0.792, 20.434], [2.186, 10.115, 20.964], [2.16, 8.304, 24.587], [7.415, 7.158, 24.166], [7.415, 0.652, 22.576], [3.915, 0.652, 22.574], [2.166, 4.49, 23.064], [5.666, 8.306, 24.593], [9.166, 5.864, 24.534], [5.82, 4.734, 20.923], [3.014, 4.441, 17.017], [4.124, 10.158, 18.88], [5.639, 8.812, 19.192], [3.862, 0.821, 20.489], [9.138, 3.411, 18.986], [7.398, 7.525, 18.664], [7.419, 3.378, 22.769], [3.916, 5.903, 22.579], [0.419, 5.895, 22.581], [7.445, 4.842, 18.714], [0.417, 3.369, 22.772], [3.915, 7.154, 24.165], [5.663, 0.614, 24.531], [2.164, 9.739, 23.056], [2.203, 2.122, 20.576], [0.415, 8.619, 22.762], [2.168, 5.862, 24.535], [5.667, 4.495, 23.06], [0.422, 1.477, 15.268], [7.426, 0.973, 20.537], [9.137, 7.308, 20.648], [5.665, 9.742, 23.061], [9.169, 4.492, 23.063], [7.43, 6.141, 20.397], [9.211, 10.03, 20.953], [7.285, 2.358, 19.022], [2.218, 3.542, 19.119], [4.016, 2.326, 18.732], [2.164, 3.051, 24.592], [9.076, 4.733, 20.809], [3.916, 3.377, 22.775], [5.759, 2.256, 16.245], [2.036, 7.232, 20.497], [3.776, 6.358, 20.534], [2.163, 4.73, 20.863], [9.164, 0.611, 24.529], [3.916, 8.626, 22.776], [0.415, 0.645, 22.577], [7.406, 0.267, 14.975], [9.331, 2.007, 20.393], [7.414, 5.904, 22.581], [5.584, 2.038, 20.797], [9.058, 8.847, 19.264], [9.166, 3.054, 24.589], [5.664, 5.864, 24.534], [5.658, 7.303, 20.624], [7.416, 1.908, 24.158], [0.391, 6.126, 20.401], [7.415, 8.626, 22.775], [2.164, 0.609, 24.528], [3.914, 1.904, 24.16], [5.67, 3.467, 19.391], [5.567, 9.985, 20.96], [3.981, 4.934, 19.075], [3.587, 6.088, 17.402], [2.188, 6.887, 16.717], [9.1, 2.338, 17.125], [0.442, 7.333, 16.88], [0.302, 8.84, 16.277], [4.107, 7.349, 18.611], [0.826, 2.028, 18.469], [7.355, 9.567, 16.119], [2.372, 10.493, 16.245], [2.064, 1.077, 15.009], [0.144, 10.117, 18.84], [4.941, 6.098, 16.404], [4.758, 3.981, 15.498], [7.459, 8.033, 15.469], [6.94, 4.507, 15.567], [8.725, 9.908, 17.185], [7.52, 6.194, 16.683], [2.444, 0.511, 13.38], [7.687, 2.512, 15.236], [3.188, 2.263, 15.388], [0.017, 7.408, 18.586], [9.734, 6.306, 16.277], [4.366, 0.8, 17.031], [5.854, 9.59, 17.042]]}, "structure_after_r2SCAN": {"cell_angstrom": [10.5, 10.5, 30.0], "elements": "O O O O O O Si O O O O Si O Si O O O O O O Si Si O O O Si O O Si Si O O Si O O O Si Si O O O Si O Si O Si O O O O O Si Si Si O O Si Si O Si O Si O Si O O O Si O O O Si O Hf Hf O O Hf O Hf Hf O O Hf O O Hf O O O O O Hf Hf Hf O O O O O O Hf O Hf O O O Hf O Hf O Hf Hf Hf O O Hf O O O O O O Hf O O O O O O O O Hf O O O Hf Hf O O Hf Hf O O V O O V O O O V O V O O Dy O O O Dy O Dy O O O Dy O", "tags": "011100101001001010101011100101000010110010110100011001110010010011011101122211221122222221111111222122221222111221111121211112221121122121222111111111111111111111111111", "positions_angstrom": [[5.513, 0.102, 5.72], [9.606, 0.581, 9.933], [0.029, 6.441, 12.348], [6.287, 7.064, 10.441], [1.048, 9.253, 6.484], [4.401, 6.578, 8.608], [4.356, 3.683, 9.845], [0.268, 1.223, 5.679], [5.48, 0.967, 12.653], [9.171, 1.807, 7.665], [7.974, 6.078, 5.551], [5.596, 2.613, 12.47], [6.774, 4.021, 6.529], [9.333, 6.546, 8.292], [8.036, 0.225, 12.099], [2.059, 8.61, 8.797], [9.624, 8.777, 11.261], [5.366, 3.629, 8.611], [9.372, 6.565, 9.919], [2.837, 3.448, 9.17], [5.138, 7.679, 9.51], [8.251, 4.642, 6.329], [4.209, 5.044, 10.758], [8.011, 6.932, 12.279], [6.934, 3.046, 13.181], [6.03, 10.327, 8.734], [4.247, 4.987, 6.566], [6.282, 0.081, 10.285], [10.263, 1.562, 8.817], [2.489, 8.512, 10.324], [8.074, 7.434, 7.738], [4.642, 2.486, 6.312], [9.298, 1.867, 6.045], [9.106, 3.44, 5.607], [0.091, 0.515, 12.341], [2.879, 0.58, 6.219], [6.46, 10.41, 11.899], [1.488, 5.962, 11.83], [4.71, 0.629, 8.193], [7.489, 8.835, 5.624], [4.516, 3.838, 13.118], [4.408, 0.924, 6.603], [1.873, 7.117, 10.795], [1.668, 0.604, 11.998], [7.22, 0.104, 7.68], [4.228, 5.282, 12.353], [5.75, 8.758, 8.497], [9.016, 5.047, 7.719], [2.831, 7.26, 6.663], [1.994, 1.97, 11.192], [2.029, 9.81, 11.122], [1.318, 0.357, 6.599], [1.547, 7.996, 7.39], [1.606, 3.225, 10.238], [2.763, 5.807, 12.865], [1.34, 4.523, 11.139], [7.268, 7.373, 6.304], [4.265, 6.544, 6.986], [6.171, 8.884, 12.385], [5.257, 3.793, 6.998], [1.049, 0.831, 8.136], [6.465, 7.326, 12.035], [5.643, 7.14, 6.344], [7.098, 10.354, 6.068], [5.088, 2.702, 10.912], [4.087, 8.413, 10.493], [0.276, 7.023, 7.672], [9.439, 10.386, 11.393], [5.385, 6.343, 12.789], [0.233, 2.953, 9.459], [8.124, 0.929, 5.407], [9.38, 7.181, 11.437], [0.515, 4.994, 18.879], [0.514, 2.306, 24.102], [0.515, 7.561, 24.1], [5.767, 3.459, 24.523], [7.446, 10.392, 19.178], [10.464, 1.182, 17.105], [9.268, 8.711, 24.524], [9.265, 10.146, 22.996], [0.699, 1.18, 20.379], [2.285, 10.511, 20.897], [2.259, 8.709, 24.526], [7.514, 7.562, 24.105], [7.514, 1.057, 22.515], [4.014, 1.057, 22.513], [2.264, 4.895, 23.003], [5.765, 8.71, 24.532], [9.265, 6.268, 24.473], [5.915, 5.12, 20.833], [3.127, 4.759, 16.956], [4.23, 10.531, 18.846], [5.743, 9.197, 19.154], [3.957, 1.222, 20.438], [9.205, 3.852, 18.968], [7.494, 7.912, 18.606], [7.518, 3.783, 22.708], [4.014, 6.308, 22.518], [0.518, 6.3, 22.52], [7.538, 5.238, 18.628], [0.516, 3.774, 22.711], [4.014, 7.559, 24.104], [5.762, 1.019, 24.47], [2.263, 10.144, 22.995], [2.289, 2.527, 20.548], [0.514, 9.024, 22.702], [2.267, 6.266, 24.474], [5.766, 4.899, 22.999], [0.626, 1.774, 15.236], [7.534, 1.356, 20.48], [9.233, 7.697, 20.593], [5.764, 10.147, 23.0], [9.268, 4.897, 23.002], [7.513, 6.537, 20.338], [9.307, 10.424, 20.891], [7.407, 2.749, 18.987], [2.314, 3.912, 19.056], [4.092, 2.679, 18.709], [2.262, 3.456, 24.531], [9.154, 5.126, 20.742], [4.015, 3.782, 22.714], [5.869, 2.781, 16.457], [2.14, 7.629, 20.432], [3.873, 6.73, 20.474], [2.274, 5.137, 20.797], [9.263, 1.016, 24.468], [4.015, 9.03, 22.715], [0.514, 1.05, 22.516], [7.334, 0.679, 14.948], [9.46, 2.408, 20.319], [7.513, 6.309, 22.52], [5.688, 2.433, 20.725], [9.156, 9.228, 19.217], [9.265, 3.458, 24.528], [5.763, 6.268, 24.473], [5.756, 7.698, 20.578], [7.515, 2.313, 24.098], [0.506, 6.521, 20.348], [7.514, 9.031, 22.714], [2.263, 1.014, 24.467], [4.013, 2.309, 24.099], [5.765, 3.829, 19.301], [5.689, 10.388, 20.902], [4.077, 5.309, 18.998], [3.699, 6.43, 17.355], [2.271, 7.2, 16.683], [9.238, 2.77, 17.074], [0.524, 7.65, 16.826], [0.376, 9.129, 16.177], [4.214, 7.702, 18.545], [1.024, 2.37, 18.381], [7.435, 9.956, 16.068], [2.557, 10.756, 16.245], [2.238, 1.282, 14.979], [0.212, 10.508, 18.772], [5.028, 6.455, 16.33], [4.829, 4.345, 15.45], [7.562, 8.426, 15.398], [7.01, 4.911, 15.44], [8.823, 10.339, 17.076], [7.604, 6.574, 16.611], [2.497, 0.573, 13.377], [7.733, 2.906, 15.302], [3.405, 2.469, 15.269], [0.12, 7.787, 18.53], [9.8, 6.608, 16.254], [4.5, 1.165, 17.015], [5.956, 9.953, 17.018]]}, "notes_on_the_results": {"known_limit": "Where our DFT code holds a lanthanide's 4f shell in the core, it uses pslibrary's PAW files with an added f projector. That projector was set by agreement with VASP, so a repeat in VASP isn't wholly independent. "}, "run_times": ["melt and quench of 2 cells with the learned potential PET-MAD, 64 runs (168 atoms): 2,543 to 5,725 s each on 4 vCPUs (AMD EPYC, Intel Xeon).", "r²SCAN relaxation in our DFT code, 128 runs (168 atoms): 115 to 1,198 s each on 16 vCPUs (AMD EPYC, Intel Xeon).", "HSE06 single point in our DFT code, 4 runs (168 atoms): 693 to 1,513 s each on 16 vCPUs (AMD EPYC, Intel Xeon)."]}